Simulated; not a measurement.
{"series": "On fluorinated β-Ga₂O₃(010), with 11.6 F per nm², TiCl₄ hands one Cl after another to one Ga atom", "what_changes": "the number that the atom has already", "about": "These values are gathered from the members' own records, and the series may have further members that aren't given here. A pair of members is compared in the methods that have both. The methods disagree on it if two put it in opposite orders, each by more than any stated margin, and it's otherwise too close to tell if one is within that margin. Signs are counted likewise. A percentage is null where the mean size is within the margin. Agreement between methods doesn't show that they're right.", "quantities": [{"quantity": "the largest rise on the whole way from the reactants to the products, any desorption included, in eV", "methods_and_checks": ["A model of a step in thermal atomic layer etching. Materials and reagents are varied systematically, so this pair needn't be a known or workable etch. A star marks what is bound to the surface. Each gas is the one written molecule, though some would condense or form dimers, as those of Al and Ga do strongly. Plane-wave PAW DFT on slabs in the DFT code, with no zero-point terms. A learned potential proposed the structures, r²SCAN+rVV10 converged them, and any other method is a single point on those. This sort missed our check against the temperatures at which chlorosilanes begin to exchange Cl for F on fluoride powders, which tests only an order. Over 14 cases, the path's highest point over the free reagent in r²SCAN+rVV10 put 16 of 22 like pairs (73%) in the measured order, where the mark was 75% and chance gives 50%. No other reagent or sort of surface was tested. Si(CH₃)₄, which doesn't react, lay above SiCl₄ on 5 of the 5 fluorides that have both values, where the mark was 5 of 6. No single step's measured barrier was found. RPBE has no dispersion term, so can put a state that dispersion binds, as it does a large adsorbed molecule, far too high. The methods' agreement is therefore also counted without it. A search with twice the effort and another seed led DFT to a highest saddle or a product over 0.1 eV lower in 8 of 28 repeated cases (by up to 1.19 eV), and to another sort of outcome in 3. On bare oxides alone, it found a lower one in 4 of 7. "], "members": [{"member": "0", "note": "F* + TiCl₄ → Cl* + TiFCl₃. Ti goes to a bridging F of the same Ga atom. The Ti–F bond is already made at the path's start, and its forming may have a barrier. In r²SCAN+rVV10 this path's own products lie 0.4 eV above the saddle. No path was converged up to one of its minima, so a higher saddle may lie there. It's on the prepared surface, which can rebuild to a lower form. In r²SCAN+rVV10 it is the leaving molecule's desorption (with any later settling of the surface), after the exchange, from the most strongly bound state that a separate search found, into which no path was calculated. Along the path alone it's 1.33 eV. Its own record lists a doubt.", "r²SCAN+rVV10": 1.5, "HSE06-D3(BJ)": 1.35, "rev-vdW-DF2": 1.0, "RPBE": 0.27, "ωB97M-V": 1.41}, {"member": "1", "note": "No reliable value was found."}, {"member": "2", "note": "F* + TiCl₄ → Cl* + TiFCl₃. Ti goes to a terminal F that isn't bonded to that Ga atom. Once the gas had left, the ligand moved to another atom. The path was followed only to where the leaving halogen is still bonded to the surface, so a saddle may follow, and the rise may be larger. It's on the prepared surface, which can rebuild to a lower form. The forms with several ligands are from one search alone. Its starting surface may be metastable. In r²SCAN+rVV10 it is the leaving molecule's desorption (with any later settling of the surface), after the exchange, from the most strongly bound state that a separate search found, into which no path was calculated. Along the path alone it's 0.86 eV. No saddle was found on its path. Its own record lists a doubt.", "r²SCAN+rVV10": 1.38, "HSE06-D3(BJ)": 1.3, "rev-vdW-DF2": 0.96, "RPBE": 0.15, "ωB97M-V": 1.32}], "agreement": {"margin": 0.03, "all methods but RPBE": {"on_each_member's_sign": {"agree": 2, "disagree": 0}, "on_each_pair's_order": {"agree": 1, "disagree": 0}}, "all methods": {"on_each_member's_sign": {"agree": 2, "disagree": 0}, "on_each_pair's_order": {"agree": 1, "disagree": 0}}, "HSE06-D3(BJ) against r²SCAN+rVV10": {"on_each_member's_sign": {"agree": 2, "disagree": 0}, "on_each_pair's_order": {"agree": 1, "disagree": 0}, "mean_difference": -0.115, "mean_absolute_difference_as_percent_of_the_mean_size": 8.0, "mean_absolute_difference_in_changes_between_members_as_percent_of_their_mean_size": 58.3}, "rev-vdW-DF2 against r²SCAN+rVV10": {"on_each_member's_sign": {"agree": 2, "disagree": 0}, "on_each_pair's_order": {"agree": 1, "disagree": 0}, "mean_difference": -0.46, "mean_absolute_difference_as_percent_of_the_mean_size": 31.9, "mean_absolute_difference_in_changes_between_members_as_percent_of_their_mean_size": 66.7}, "ωB97M-V against r²SCAN+rVV10": {"on_each_member's_sign": {"agree": 2, "disagree": 0}, "on_each_pair's_order": {"agree": 1, "disagree": 0}, "mean_difference": -0.075, "mean_absolute_difference_as_percent_of_the_mean_size": 5.2, "mean_absolute_difference_in_changes_between_members_as_percent_of_their_mean_size": 25.0}, "RPBE against r²SCAN+rVV10": {"on_each_member's_sign": {"agree": 2, "disagree": 0}, "on_each_pair's_order": {"agree": 1, "disagree": 0}, "mean_difference": -1.23, "mean_absolute_difference_as_percent_of_the_mean_size": 85.4, "mean_absolute_difference_in_changes_between_members_as_percent_of_their_mean_size": 0.0}}}, {"quantity": "the saddle's energy from the gas, in eV", "methods_and_checks": ["A model of a step in thermal atomic layer etching. Materials and reagents are varied systematically, so this pair needn't be a known or workable etch. A star marks what is bound to the surface. Each gas is the one written molecule, though some would condense or form dimers, as those of Al and Ga do strongly. Plane-wave PAW DFT on slabs in the DFT code, with no zero-point terms. A learned potential proposed the structures, r²SCAN+rVV10 converged them, and any other method is a single point on those. This sort missed our check against the temperatures at which chlorosilanes begin to exchange Cl for F on fluoride powders, which tests only an order. Over 14 cases, the path's highest point over the free reagent in r²SCAN+rVV10 put 16 of 22 like pairs (73%) in the measured order, where the mark was 75% and chance gives 50%. No other reagent or sort of surface was tested. Si(CH₃)₄, which doesn't react, lay above SiCl₄ on 5 of the 5 fluorides that have both values, where the mark was 5 of 6. No single step's measured barrier was found. RPBE has no dispersion term, so can put a state that dispersion binds, as it does a large adsorbed molecule, far too high. The methods' agreement is therefore also counted without it. A search with twice the effort and another seed led DFT to a highest saddle or a product over 0.1 eV lower in 8 of 28 repeated cases (by up to 1.19 eV), and to another sort of outcome in 3. On bare oxides alone, it found a lower one in 4 of 7. "], "members": [{"member": "0", "note": "F* + TiCl₄ → Cl* + TiFCl₃. Ti goes to a bridging F of the same Ga atom. The Ti–F bond is already made at the path's start, and its forming may have a barrier. In r²SCAN+rVV10 this path's own products lie 0.4 eV above the saddle. No path was converged up to one of its minima, so a higher saddle may lie there. It's on the prepared surface, which can rebuild to a lower form. Its own record lists a doubt. Its saddle is very loose, or another motion's.", "r²SCAN+rVV10": -0.97, "HSE06-D3(BJ)": -1.06, "rev-vdW-DF2": -0.65, "RPBE": 0.27, "ωB97M-V": -0.9}, {"member": "1", "note": "F* + TiCl₄ → Cl* + TiFCl₃. Ti goes to a terminal F that isn't bonded to that Ga atom. The Ti–F bond is already made at the path's start, and its forming may have a barrier. Once the gas had left, the ligand moved to another atom. It's on the prepared surface, which can rebuild to a lower form.", "r²SCAN+rVV10": -0.63, "HSE06-D3(BJ)": -0.53, "rev-vdW-DF2": -0.26, "RPBE": 1.27, "ωB97M-V": -0.63}, {"member": "2", "note": "F* + TiCl₄ → Cl* + TiFCl₃. Ti goes to a terminal F that isn't bonded to that Ga atom. Once the gas had left, the ligand moved to another atom. It's on the prepared surface, which can rebuild to a lower form. The forms with several ligands are from one search alone. Its starting surface may be metastable. The path rises with no saddle."}], "agreement": {"margin": 0.03, "all methods but RPBE": {"on_each_member's_sign": {"agree": 2, "disagree": 0}, "on_each_pair's_order": {"agree": 1, "disagree": 0}}, "all methods": {"on_each_member's_sign": {"agree": 0, "disagree": 2}, "on_each_pair's_order": {"agree": 1, "disagree": 0}}, "HSE06-D3(BJ) against r²SCAN+rVV10": {"on_each_member's_sign": {"agree": 2, "disagree": 0}, "on_each_pair's_order": {"agree": 1, "disagree": 0}, "mean_difference": 0.005, "mean_absolute_difference_as_percent_of_the_mean_size": 11.9, "mean_absolute_difference_in_changes_between_members_as_percent_of_their_mean_size": 55.9}, "rev-vdW-DF2 against r²SCAN+rVV10": {"on_each_member's_sign": {"agree": 2, "disagree": 0}, "on_each_pair's_order": {"agree": 1, "disagree": 0}, "mean_difference": 0.345, "mean_absolute_difference_as_percent_of_the_mean_size": 43.1, "mean_absolute_difference_in_changes_between_members_as_percent_of_their_mean_size": 14.7}, "ωB97M-V against r²SCAN+rVV10": {"on_each_member's_sign": {"agree": 2, "disagree": 0}, "on_each_pair's_order": {"agree": 1, "disagree": 0}, "mean_difference": 0.035, "mean_absolute_difference_as_percent_of_the_mean_size": 4.4, "mean_absolute_difference_in_changes_between_members_as_percent_of_their_mean_size": 20.6}, "RPBE against r²SCAN+rVV10": {"on_each_member's_sign": {"agree": 0, "disagree": 2}, "on_each_pair's_order": {"agree": 1, "disagree": 0}, "mean_difference": 1.57, "mean_absolute_difference_as_percent_of_the_mean_size": 196.2, "mean_absolute_difference_in_changes_between_members_as_percent_of_their_mean_size": 194.1}}}, {"quantity": "the adsorption energy, in eV", "methods_and_checks": ["A model of a step in thermal atomic layer etching. Materials and reagents are varied systematically, so this pair needn't be a known or workable etch. A star marks what is bound to the surface. Each gas is the one written molecule, though some would condense or form dimers, as those of Al and Ga do strongly. Plane-wave PAW DFT on slabs in the DFT code, with no zero-point terms. A learned potential proposed the structures, r²SCAN+rVV10 converged them, and any other method is a single point on those. This sort missed our check against the temperatures at which chlorosilanes begin to exchange Cl for F on fluoride powders, which tests only an order. Over 14 cases, the path's highest point over the free reagent in r²SCAN+rVV10 put 16 of 22 like pairs (73%) in the measured order, where the mark was 75% and chance gives 50%. No other reagent or sort of surface was tested. Si(CH₃)₄, which doesn't react, lay above SiCl₄ on 5 of the 5 fluorides that have both values, where the mark was 5 of 6. No single step's measured barrier was found. RPBE has no dispersion term, so can put a state that dispersion binds, as it does a large adsorbed molecule, far too high. The methods' agreement is therefore also counted without it. A search with twice the effort and another seed led DFT to a highest saddle or a product over 0.1 eV lower in 8 of 28 repeated cases (by up to 1.19 eV), and to another sort of outcome in 3. On bare oxides alone, it found a lower one in 4 of 7. "], "members": [{"member": "0", "note": "F* + TiCl₄ → Cl* + TiFCl₃. The gas is bound as an adduct, by its Ti to the surface's F. It's on the prepared surface, which can rebuild to a lower form. Its own record lists a doubt.", "r²SCAN+rVV10": -1.5, "HSE06-D3(BJ)": -1.46, "rev-vdW-DF2": -1.14, "RPBE": 0.06, "ωB97M-V": -1.44}, {"member": "1", "note": "No reliable value was found."}, {"member": "2", "note": "F* + TiCl₄ → Cl* + TiFCl₃. The gas is bound as an adduct, by its Ti to the surface's F. Once the gas had left, the ligand moved to another atom. It's on the prepared surface, which can rebuild to a lower form. The forms with several ligands are from one search alone. Its starting surface may be metastable. Its own record lists a doubt.", "r²SCAN+rVV10": -1.4, "HSE06-D3(BJ)": -1.38, "rev-vdW-DF2": -1.05, "RPBE": 0.15, "ωB97M-V": -1.36}], "agreement": {"margin": 0.03, "all methods but RPBE": {"on_each_member's_sign": {"agree": 2, "disagree": 0}, "on_each_pair's_order": {"agree": 1, "disagree": 0}}, "all methods": {"on_each_member's_sign": {"agree": 0, "disagree": 2}, "on_each_pair's_order": {"agree": 1, "disagree": 0}}, "HSE06-D3(BJ) against r²SCAN+rVV10": {"on_each_member's_sign": {"agree": 2, "disagree": 0}, "on_each_pair's_order": {"agree": 1, "disagree": 0}, "mean_difference": 0.03, "mean_absolute_difference_as_percent_of_the_mean_size": 2.1, "mean_absolute_difference_in_changes_between_members_as_percent_of_their_mean_size": 20.0}, "rev-vdW-DF2 against r²SCAN+rVV10": {"on_each_member's_sign": {"agree": 2, "disagree": 0}, "on_each_pair's_order": {"agree": 1, "disagree": 0}, "mean_difference": 0.355, "mean_absolute_difference_as_percent_of_the_mean_size": 24.5, "mean_absolute_difference_in_changes_between_members_as_percent_of_their_mean_size": 10.0}, "ωB97M-V against r²SCAN+rVV10": {"on_each_member's_sign": {"agree": 2, "disagree": 0}, "on_each_pair's_order": {"agree": 1, "disagree": 0}, "mean_difference": 0.05, "mean_absolute_difference_as_percent_of_the_mean_size": 3.4, "mean_absolute_difference_in_changes_between_members_as_percent_of_their_mean_size": 20.0}, "RPBE against r²SCAN+rVV10": {"on_each_member's_sign": {"agree": 0, "disagree": 2}, "on_each_pair's_order": {"agree": 1, "disagree": 0}, "mean_difference": 1.55, "mean_absolute_difference_as_percent_of_the_mean_size": 107.2, "mean_absolute_difference_in_changes_between_members_as_percent_of_their_mean_size": 10.0}}}, {"quantity": "the reaction energy, in eV", "methods_and_checks": ["A model of a step in thermal atomic layer etching. Materials and reagents are varied systematically, so this pair needn't be a known or workable etch. A star marks what is bound to the surface. Each gas is the one written molecule, though some would condense or form dimers, as those of Al and Ga do strongly. Plane-wave PAW DFT on slabs in the DFT code, with no zero-point terms. A learned potential proposed the structures, r²SCAN+rVV10 converged them, and any other method is a single point on those. This sort missed our check against the temperatures at which chlorosilanes begin to exchange Cl for F on fluoride powders, which tests only an order. Over 14 cases, the path's highest point over the free reagent in r²SCAN+rVV10 put 16 of 22 like pairs (73%) in the measured order, where the mark was 75% and chance gives 50%. No other reagent or sort of surface was tested. Si(CH₃)₄, which doesn't react, lay above SiCl₄ on 5 of the 5 fluorides that have both values, where the mark was 5 of 6. No single step's measured barrier was found. RPBE has no dispersion term, so can put a state that dispersion binds, as it does a large adsorbed molecule, far too high. The methods' agreement is therefore also counted without it. A search with twice the effort and another seed led DFT to a highest saddle or a product over 0.1 eV lower in 8 of 28 repeated cases (by up to 1.19 eV), and to another sort of outcome in 3. On bare oxides alone, it found a lower one in 4 of 7. "], "members": [{"member": "0", "note": "F* + TiCl₄ → Cl* + TiFCl₃. It's on the prepared surface, which can rebuild to a lower form. Its own record lists a doubt.", "r²SCAN+rVV10": -0.6, "HSE06-D3(BJ)": -0.67, "rev-vdW-DF2": -0.59, "RPBE": -0.47, "ωB97M-V": -0.63}, {"member": "1", "note": "F* + TiCl₄ → Cl* + TiFCl₃. Once the gas had left, the ligand moved to another atom. A first search with the ligand held on the reacting atom put it 0.3 eV higher in r²SCAN+rVV10. It's on the prepared surface, which can rebuild to a lower form.", "r²SCAN+rVV10": -0.54, "HSE06-D3(BJ)": -0.59, "rev-vdW-DF2": -0.54, "RPBE": -0.44, "ωB97M-V": -0.61}, {"member": "2", "note": "F* + TiCl₄ → Cl* + TiFCl₃. Once the gas had left, the ligand moved to another atom. A first search with the ligand held on the reacting atom put it 1.3 eV higher in r²SCAN+rVV10. It's on the prepared surface, which can rebuild to a lower form. The forms with several ligands are from one search alone. Its starting surface may be metastable. Its own record lists a doubt.", "r²SCAN+rVV10": -0.54, "HSE06-D3(BJ)": -0.6, "rev-vdW-DF2": -0.54, "RPBE": -0.45, "ωB97M-V": -0.62}], "agreement": {"margin": 0.03, "all methods but RPBE": {"on_each_member's_sign": {"agree": 3, "disagree": 0}, "on_each_pair's_order": {"agree": 0, "disagree": 0, "too_close_to_tell": 3}}, "all methods": {"on_each_member's_sign": {"agree": 3, "disagree": 0}, "on_each_pair's_order": {"agree": 0, "disagree": 0, "too_close_to_tell": 3}}, "HSE06-D3(BJ) against r²SCAN+rVV10": {"on_each_member's_sign": {"agree": 3, "disagree": 0}, "on_each_pair's_order": {"agree": 2, "disagree": 0, "too_close_to_tell": 1}, "mean_difference": -0.06, "mean_absolute_difference_as_percent_of_the_mean_size": 10.7, "mean_absolute_difference_in_changes_between_members_as_percent_of_their_mean_size": 33.3}, "rev-vdW-DF2 against r²SCAN+rVV10": {"on_each_member's_sign": {"agree": 3, "disagree": 0}, "on_each_pair's_order": {"agree": 2, "disagree": 0, "too_close_to_tell": 1}, "mean_difference": 0.00333, "mean_absolute_difference_as_percent_of_the_mean_size": 0.6, "mean_absolute_difference_in_changes_between_members_as_percent_of_their_mean_size": 16.7}, "ωB97M-V against r²SCAN+rVV10": {"on_each_member's_sign": {"agree": 3, "disagree": 0}, "on_each_pair's_order": {"agree": 0, "disagree": 0, "too_close_to_tell": 3}, "mean_difference": -0.06, "mean_absolute_difference_as_percent_of_the_mean_size": 10.7, "mean_absolute_difference_in_changes_between_members_as_percent_of_their_mean_size": 83.3}, "RPBE against r²SCAN+rVV10": {"on_each_member's_sign": {"agree": 3, "disagree": 0}, "on_each_pair's_order": {"agree": 0, "disagree": 0, "too_close_to_tell": 3}, "mean_difference": 0.107, "mean_absolute_difference_as_percent_of_the_mean_size": 19.0, "mean_absolute_difference_in_changes_between_members_as_percent_of_their_mean_size": 66.7}}}]}